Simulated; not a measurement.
{"formula": "Fe3Au2", "space_group": "I4/mmm", "property": "orbital make-up of the electronic states", "method": {"name": "r²SCAN, with Löwdin's projections of the states", "program": "our DFT code", "known_error": "In our tests on 61 crystals, our DFT code and VASP agreed within 0.05 eV on a centre and 1 point on a share nine times in ten, but another choice of orbitals often changes a share by 10 to 60% of itself, and typically moves a centre by 0.1 eV, or by 0.3 for an early metal's d and 0.7 for a metal's p."}, "notes": ["Our DFT code projects the states on free atoms' orbitals, made orthogonal by Löwdin's method, and our own script averages over energy, so counts and shares are approximate.", "A shell's centre is the mean energy of the middle 80% of its filled states, over all its element's atoms, and its marks are the means around their 10% and 90% points. Its count includes its share of the bonds, so a formally empty shell has one too.", "Energies are from the Fermi level, and states are counted down to −12 eV. A shell may have gaps between its marks, so its centre is a mean and needn't be a level. Weight in a distant band can pull a mark far out, and the centre too.", "Densities of states are of both spins, and are converged to about 5%, except beside narrow peaks and in dips. Those at the Fermi level are averaged over about 0.1 eV, so beside a steep edge they take in its tail.", "The rest of the states lies in shells that aren't named, such as most elements' outer s, or in no orbital, as between the atoms. Most metals' empty p shells aren't projected on, so their neighbours' counts and shares take in part of that weight.", "These states are calculated without spin–orbit coupling, which would split Au 5d.", "The remaining notes are on the crystal's structure and ground state.", "r²SCAN puts the magnetic metals Cr, Fe and Co too low in energy beside many of their compounds, so one that has been made can seem unstable, most of all where that element is among its competing phases.", "r²SCAN can give a metal moments that are too large, or that the real one lacks, and can choose the wrong order."], "structure": {"cell": {"a": 2.992, "c": 15.954}, "sites": [["Fe", "2a", 0, 0, 0], ["Fe", "4e", 0, 0, 0.4164], ["Au", "4e", 0, 0, 0.1863]], "relaxed_in": "r²SCAN", "starting_structure": "a calculated one from the Alexandria database"}, "values": {"filled_shells": {"Fe 3d": {"electrons_per_atom": 6.7, "centre_eV": -2.92, "lower_mark_eV": -5.2, "upper_mark_eV": -1.0}, "Au 5d": {"electrons_per_atom": 9.7, "centre_eV": -4.9, "lower_mark_eV": -6.7, "upper_mark_eV": -2.8}}, "states_at_the_fermi_level_per_eV_per_atom": 0.44, "mean_states_per_eV_per_atom_in_ranges_from_the_fermi_level": {"−1.5 to 0 eV": 0.68, "−0.3 to 0 eV": 0.47, "0 to 0.3 eV": 0.45, "0 to 1.5 eV": 0.69}, "shares_at_the_fermi_level_percent": {"Fe 3d": 62, "Au 5d": 7, "the rest": 31}, "states_at_the_fermi_level_per_eV_per_atom_of_its_element": {"Fe 3d": 0.46, "Au 5d": 0.075}}, "ground_state": {"method": "r²SCAN", "program": "our DFT code", "energy_above_hull_meV_per_atom": 29, "magnetic_order": "ferromagnetic"}, "notes_on_the_results": {"notes": ["Within 1.5 eV of the Fermi level the density of states, per eV and atom and averaged over about 0.1 eV, is highest (1.27) at the lower end of that range. Within 1.5 eV of the Fermi level it is lowest (0.44) at the Fermi level.", "The remaining notes are on the crystal's structure and ground state.", "The crystal's relaxation began in space group Immm with 5 atoms in the primitive cell, and ended within 0.03 Å of the higher symmetry of space group I4/mmm."]}, "run_times": {"this_property": ["Our DFT code, r²SCAN single point with density of states (5 atoms, 12×12×12 k-mesh, 22×22×22 k-mesh for the density of states, spin-polarised): 77 s on 16 vCPUs (AMD EPYC)."]}}